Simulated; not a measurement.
{"formula": "La2Mn2O3Se2", "space_group": "I4/mmm", "property": "vacancy", "of": {"defect": "O vacancy", "site": ["O", "2a", 0, 0, 0], "charge": 0}, "method": {"name": "r²SCAN supercell, relaxed in a fixed cell", "program": "dft", "known_error": "In 25 pure metals the vacancy's energy was 0.3 eV from the measured one on average and up to 1.1 eV off, and O's in twelve oxides 0.8 eV and up to 1.9; no alloy or metallic compound was checked, and of magnetic compounds only two oxides, whose O vacancies were 0.3 and 0.9 eV too high."}, "notes": ["It is in an antiferromagnetic supercell of 81 atoms that repeats every 12.3 Å.", "In the compound the chemical potential of O is at most its element's, and wherever it is lower, the vacancy costs less by as much.", "Only the neutral defect was calculated, though in a crystal with a gap a charged one may cost less.", "An element's sites are numbered in the order in which the structure lists them.", "The remaining notes are on the crystal's structure and ground state.", "r²SCAN can choose the wrong magnetic order, or give one to a crystal that really has none."], "caution": "The crystal's structure or ground state is in some doubt; see the notes after the results.", "structure": {"cell": {"a": 4.11, "c": 19.154}, "sites": [["La", "4e", 0, 0, 0.1867], ["Mn", "4c", 0, 0.5, 0], ["O", "2a", 0, 0, 0], ["O", "4d", 0, 0.5, 0.25], ["Se", "4e", 0, 0, 0.401]], "relaxed_in": "r²SCAN", "starting_structure": "a calculated one from the Materials Project"}, "values": {"formation_energy_with_its_atom_put_in_its_element_eV": 5.02, "the_same_with_no_atom_moved_eV": 5.06, "element_as": "O₂ molecules", "change_of_net_moment_muB": 0.0}, "ground_state": {"method": "r²SCAN", "program": "dft", "energy_above_hull_meV_per_atom": 0, "magnetic_order": "antiferromagnetic"}, "notes_on_the_results": {"notes": ["Of the sites that DFT relaxed, the cheapest is O1.", "Relaxing moves the nearest atoms: 4 Mn by 0.04 Å inwards.", "The crystal's gap in r²SCAN is 1.31 eV, and the vacancy leaves 2.0 electrons in it, about 0.5 eV above the valence band.", "A learned potential (PET-OMat) gave DFT its first guess. It finds the crystal itself ready to distort, which may be its own error, so it didn't look for other minima, and one may be lower. A further site was relaxed only with that potential, which puts O2 higher, though it can misrank them.", "The remaining notes are on the crystal's structure and ground state.", "Without a U, the gap in r²SCAN of a compound with moments on an open d shell can be several times too narrow."]}, "run_times": {"this_property": ["The learned potential PET-OMat, relaxations of a supercell with a vacancy (80 atoms, 2 defect positions): 72 s on 16 vCPUs (AMD EPYC).", "r²SCAN relaxation in a fixed cell, 2 runs (9 k-points, spin-polarised): 40 s (81 atoms, 4 steps) and 45 s (80 atoms, 5 steps) on 16 vCPUs (AMD EPYC).", "r²SCAN single point, 2 runs (9 atoms, spin-polarised): 12 s (81 k-points) and 14 s (144 k-points) on 4 vCPUs (AMD EPYC).", "r²SCAN single point, 2 runs (80 atoms, spin-polarised): 36 s (9 k-points) and 45 s (16 k-points) on 16 vCPUs (AMD EPYC).", "Together these used 65 vCPU-minutes.", "Its runs, timed or not, include those on the perfect crystal, but not any shared ones behind its element's energy."]}}